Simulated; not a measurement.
{"formula": "RbInUBr6", "space_group": "P-31c", "property": "orbital make-up of the electronic states", "method": {"name": "r²SCAN+U (U = 1 eV on uranium), with Löwdin's projections of the states", "program": "dft", "known_error": "We haven't tested it with a U on an f shell, and without a U another choice of orbitals often changes a share by 10 to 60% of itself, and typically moves a centre by 0.1 eV, or by 0.3 for an early metal's d and 0.7 for a metal's p."}, "notes": ["The DFT code projects the states on free atoms' orbitals, made orthogonal by Löwdin's method, and our own script averages over energy, so counts and shares are approximate.", "A shell's centre is the mean energy of the middle 80% of its filled states, over all its element's atoms, and its marks are the means around their 10% and 90% points. Its count includes its share of the bonds, so a formally empty shell has one too.", "Energies are from the valence-band top, and states are counted down to −12 eV, or −17 for Rb 4p, In 5s, In 5p, U 6d and Br 4p. A shell may have gaps between its marks, so its centre is a mean and needn't be a level. Weight in a distant band can pull a mark far out, and the centre too.", "The U lowers the filled states of the shell that it acts on and raises the empty ones, so these figures depend on its size.", "In reality the 5f states of U are much changed by spin–orbit coupling and by correlation, which are left out, so their figures are only a rough guide.", "The shares of the highest filled and the lowest empty state are means over any states that are degenerate with them. Those within 0.3 eV can differ, since a flatter band nearby can outweigh that state.", "The rest of the states lies in shells that aren't named, such as most elements' outer s, or in no orbital, as between the atoms. Most metals' empty p shells aren't projected on, so their neighbours' counts and shares take in part of that weight.", "The d shell of U is wide enough to take in part of the neighbours' states, so its weight in the filled states can be too high.", "These states are calculated without spin–orbit coupling, which would split Br 4p, In 5p and Rb 4p.", "The remaining notes are on the crystal's structure and ground state.", "The ground state's moments on uranium are the spins alone, without the orbital moments that spin–orbit coupling brings. The real moments on uranium, and their order, may be quite different, or they may vanish.", "In our tests on UO₂, CeO₂ and CeF₃, the gap in r²SCAN+U was about 1 to 3 eV too narrow (against the measured gaps in Chen and Kaltsoyannis, J. Phys. Chem. C 126, 11426, 2022; Lukens et al., Chemical Science, 2023; and Itoh et al., Journal of Luminescence, 2009).", "With spin–orbit coupling a gap in r²SCAN+U is usually too narrow, so it needn't be nearer the real one than the gap without.", "r²SCAN+U can choose the wrong magnetic order, or give one to a crystal that really has none."], "caution": "The crystal's structure or ground state is in some doubt; see the notes after the results.", "values": {"filled_shells": {"Rb 4p": {"electrons_per_atom": 6.0, "centre_eV": -10.3, "lower_mark_eV": -10.3, "upper_mark_eV": -10.3}, "In 5s": {"electrons_per_atom": 1.9, "centre_eV": -2.08, "lower_mark_eV": -4.1, "upper_mark_eV": -0.2}, "In 5p": {"electrons_per_atom": 0.8, "centre_eV": null, "lower_mark_eV": null, "upper_mark_eV": -1.8}, "U 6d": {"electrons_per_atom": 2.2, "centre_eV": null, "lower_mark_eV": null, "upper_mark_eV": -2.0}, "U 5f": {"electrons_per_atom": 2.8, "centre_eV": -1.05, "lower_mark_eV": -2.2, "upper_mark_eV": -0.3}, "Br 4p": {"electrons_per_atom": 5.3, "centre_eV": -2.21, "lower_mark_eV": -3.3, "upper_mark_eV": -1.4}}, "shares_within_0.3_eV_of_the_valence_band_top_percent": {"In 5s": 41, "Br 4p": 40, "U 5f": 13, "U 6d": 3, "the rest": 2}, "shares_within_0.3_eV_of_the_conduction_band_bottom_percent": {"U 5f": 85, "Br 4p": 13, "the rest": 2}, "shares_of_the_highest_filled_state_percent": {"Br 4p": 41, "In 5s": 28, "U 5f": 26, "U 6d": 3, "the rest": 2}, "shares_of_the_lowest_empty_state_percent": {"U 5f": 87, "Br 4p": 11, "the rest": 2}, "other_spins_edge_below_the_valence_band_top_eV": 0.22, "other_spins_edge_above_the_conduction_band_bottom_eV": 0.99, "top_and_bottom_have_opposite_spins": false}, "structure": {"cell": {"a": 8.071, "c": 13.545}, "sites": [["Rb", "2b", 0, 0, 0], ["In", "2c", "1/3", "2/3", 0.25], ["U", "2d", "2/3", "1/3", 0.25], ["Br", "12i", 0.0442, 0.3901, 0.6309]], "relaxed_in": "r²SCAN+U (U = 1 eV on uranium)", "starting_structure": "a calculated one from the Alexandria database"}, "ground_state": {"method": "r²SCAN+U", "program": "dft", "energy_above_hull_meV_per_atom": 65, "magnetic_order": "ferromagnetic", "kind_of_order_is_decided_in_this_method": false}, "notes_on_the_results": {"notes": ["Part of In 5p lies far down, among the s bands, which pull its lower mark down to −14.3 eV, and can pull its centre too, which comes out at −4.17 eV, so neither is given as a value.", "Part of U 6d lies far down, among the s bands, which pull its lower mark down to −14.5 eV, and can pull its centre too, which comes out at −4.45 eV, so neither is given as a value.", "The highest energy at which Rb 4p holds most of the states is −10.28 eV, and the next band begins 6.15 eV above that.", "The remaining notes are on the crystal's structure and ground state.", "The magnetic order is undecided, since the lowest states are too close to rank with confidence. The spins lie 8.1 Å or more apart and hardly couple, so they would be paramagnetic at all but the lowest temperatures.", "The electrons with a U may settle in several states, and this is the lowest that a search found in this cell."]}, "run_times": {"this_property": ["r²SCAN+U single point with density of states (18 atoms, 48 k-points, 256-point k-mesh for the density of states, spin-polarised): 1.8 min on 16 vCPUs (Intel Xeon)."]}}